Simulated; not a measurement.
{"formula": "YZr2Rh", "space_group": "Immm", "property": "relaxed structure and formation energy", "method": {"name": "r²SCAN", "program": "dft", "known_error": "On alloys and other crystals with few anions or none in our tests, it missed measured formation enthalpies by 0.05 eV per atom and volumes by 1.5% on average. Its competing phases and elements may have used any of our builds. Put on one zero, their energies agreed within 0.13 meV per atom in nine of ten, but about one magnetic run in fifty ended in another state."}, "notes": ["A learned potential took the relaxation's first steps, and DFT finished it. No distortion of lower symmetry was looked for, except any that an order of spins or orbitals brings, so the crystal may be unstable against one.", "The hull is built from a list of measured and predicted phases of these elements, in the same method. Most of those were relaxed by a learned potential and then loosely by DFT, which in a few left the potential's cell as it was.", "In our tests the cohesive energies of 22 transition metals missed by 0.4 eV per atom on average, and a compound carries its elements' errors in proportion.", "The states at the Fermi level are averaged over about 0.1 eV.", "The formation energy is relative to hcp Y (ferromagnetic in r²SCAN, unlike the real metal; the moments lower that metal by about 40 meV per Y atom), ω-Zr (lower in r²SCAN than its usual form) and fcc Rh.", "Our list of phases has no other structure of this formula, so none was compared."], "values": {"formation_energy_eV_per_atom": -0.393, "energy_above_hull_meV_per_atom": 106, "cohesive_energy_eV_per_atom": 5.63, "band_gap_eV": 0.0, "states_at_fermi_level_per_eV_per_atom": 0.72, "unenhanced_sommerfeld_coefficient_mJ_per_K2_per_mol_of_atoms": 1.69, "density_g_per_cm3": 7.02, "volume_Å3_per_atom": 22.14, "magnetic_order": "none", "dimensions_of_bonding": 3, "is_polar": false, "nearest_neighbours_Å": {"Zr–Rh": 2.77, "Y–Rh": 3.04}, "neighbours": {"Y": "4 Rh at 3.04 Å, 8 Zr (4 at 3.33 and 4 at 3.43 Å) and 2 Y at 3.41 Å", "Zr": "2 Rh at 2.77 Å (76° apart), 6 Zr (4 at 3.15 and 2 at 3.41 Å) and 4 Y (2 at 3.33 and 2 at 3.43 Å)", "Rh": "4 Zr at 2.77 Å and 4 Y at 3.04 Å"}, "shortest_distances_of_other_pairs_Å": {"Rh–Rh": 3.41}, "lowest_mixture_of_other_formulas": [{"formula": "YZrRh", "space_group": "Pnma", "share_of_atoms": 0.75, "formation_energy_eV_per_atom": -0.665, "structure_is_by_analogy": true}, {"formula": "Zr", "share_of_atoms": 0.25}], "energy_above_that_mixture_meV_per_atom": 106}, "structure": {"cell": {"a": 3.405, "b": 5.041, "c": 10.32}, "sites": [["Y", "2a", 0, 0, 0], ["Zr", "4j", 0.5, 0, 0.2888], ["Rh", "2c", 0.5, 0.5, 0]], "relaxed_in": "r²SCAN", "before_relaxation": {"source": "a calculated one from the Alexandria database", "space_group": "Immm", "cell": {"a": 3.404, "b": 5.044, "c": 10.353}, "sites": [["Y", "2a", 0, 0, 0], ["Zr", "4j", 0.5, 0, 0.2851], ["Rh", "2c", 0.5, 0.5, 0]]}}, "notes_on_the_results": {"notes": ["No lower state came from starting with parallel or opposed spins."]}, "run_times": {"relaxation_and_ground_state": ["The learned potential PET-MAD, first guess at the structure, which DFT may not use (4 atoms): 11 s on 4 vCPUs (AMD EPYC).", "r²SCAN single point, 9 runs: from 4 s (4 atoms, 432 k-points, light settings) to 20 s (8 atoms, 180 k-points, spin-polarised, light settings) on 4 vCPUs (AMD EPYC), summing to 92 s.", "r²SCAN single point, 2 runs (8 atoms, 216 k-points, spin-polarised, light settings): 10 s each on 16 vCPUs (AMD EPYC).", "r²SCAN relaxation (4 atoms, 432 k-points, 5 steps): 8 s on 4 vCPUs (AMD EPYC).", "r²SCAN relaxation (4 atoms, 2,560 k-points, 5 steps): 19 s on 16 vCPUs (AMD EPYC).", "r²SCAN single point with band energies (4 atoms, 480 k-points, bands at 408 k-points): 14 s on 4 vCPUs (AMD EPYC).", "Together these used 19 vCPU-minutes."]}}